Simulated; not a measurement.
{"formula": "SiC", "space_group": "R3m", "property": "elastic stiffness", "method": {"name": "r²SCAN, from the stresses under strains of about 1% with the atoms relaxed, at 0 K", "program": "our DFT code", "known_error": "In our tests of r²SCAN on semiconductors and insulators without moments, the bulk modulus was typically 6% from the measured one (167 crystals), and the shear modulus 4%, mostly too high (57)."}, "notes": ["The constants are the independent ones, in Voigt's notation, with x along a and y in the plane of a and b.", "The first three moduli are a polycrystal's, as Hill's means of Reuss's and Voigt's bounds, and they give the sound speeds and the Debye temperature. The hydrostatic bulk modulus is a single crystal's, in the limit of zero pressure. The minimum conductivity is Cahill's estimate of what vibrations alone would carry in the same solid fully disordered, at high temperature, and isn't the crystal's.", "An elastically stable crystal can still have unstable vibrations.", "The remaining notes are on the crystal's structure and ground state.", "The gap in r²SCAN is typically 20 to 30% too narrow, by our tests."], "caution": "The crystal's structure or ground state is in some doubt; see the notes after the results.", "values": {"bulk_modulus_GPa": 228, "shear_modulus_GPa": 202, "young_modulus_GPa": 468, "poisson_ratio": 0.16, "elastically_stable": true, "elastic_constants_GPa": {"C11": 526, "C12": 109, "C13": 51.2, "C33": 575, "C44": 172, "C14": 3.2}, "density_g_per_cm3": 3.22, "hydrostatic_bulk_modulus_GPa": 228, "bulk_modulus_bounds_GPa": [228, 228], "shear_modulus_bounds_GPa": [200, 205], "universal_anisotropy_index": 0.12, "bulk_over_shear_modulus": 1.13, "young_moduli_along_x_y_z_GPa": [500, 500, 567], "linear_compressibilities_along_x_y_z_per_TPa": [1.46, 1.46, 1.48], "longitudinal_sound_speed_km_per_s": 12.4, "transverse_sound_speed_km_per_s": 7.93, "mean_sound_speed_km_per_s": 8.71, "debye_temperature_K": 1191, "minimum_lattice_thermal_conductivity_W_per_m_K": 3.3}, "measured": ["Measured on SiC (3C, F-43m): Debye temperature 1200 K.", "Measured on SiC (phase not stated): Debye temperature 1200 K (298 K).", "Measured on SiC (3C, F-43m): Debye temperature 1200 K (300 K).", "Measured on SiC (6H, P63mc): Poisson's ratio 0.17.", "Measured on SiC (α, wurtzite, P63mc): Poisson's ratio 0.16.", "Measured on SiC (α, P63mc): Poisson's ratio 0.168.", "Measured on SiC (α, P63mc): Young's modulus 430 GPa (ceramic, extrapolated to zero porosity).", "Measured on SiC (phase not stated): Young's modulus 400 GPa (fiber).", "Measured on SiC (α, P63mc): Young's modulus 490 GPa (single crystal, whisker, tensile modulus along whisker axis).", "Measured on SiC (β (cubic), F-43m): bulk modulus 224 GPa.", "Measured on SiC (β (3C), F-43m): bulk modulus 225 GPa (298 K, from elastic constants).", "Measured: density 3.218 g/cm³ (51R, 300 K).", "Measured on SiC (phase not stated): longitudinal speed of sound 12.5 km/s (macroscopically isotropic).", "Measured on SiC (phase not stated): longitudinal speed of sound 13.06 km/s (approximate).", "Measured on SiC (phase not stated): longitudinal speed of sound 11400 m/s, or 11.4 km/s (ceramic, sintered plate, average of nine points, ultrasonic pulse-echo).", "Measured on SiC (phase not stated): shear modulus 179 GPa (ceramic, armour-grade tile, density 3.152 g/cm3, ultrasonic).", "Measured on SiC (phase not stated): shear modulus 179 GPa (298 K).", "Measured on SiC (phase not stated): shear modulus 168 GPa (298 K).", "Measured on SiC (phase not stated): transverse speed of sound 7.57 km/s (typical polycrystalline ceramic, density 3.16 g/cm3).", "Measured on SiC (P63mc): transverse speed of sound 7.64 km/s (ceramic, pressureless sintered Enhanced Hexoloy, residual porosity, density 3.156 g/cm3, ultrasonic).", "Measured on SiC (phase not stated): transverse speed of sound 7485 m/s (ceramic)."], "structure": {"cell": {"a": 3.078, "c": 128.457}, "sites": [["Si", "3a", 0, 0, 0], ["Si", "3a", 0, 0, 0.0392], ["Si", "3a", 0, 0, 0.0784], ["Si", "3a", 0, 0, 0.1177], ["Si", "3a", 0, 0, 0.1569], ["Si", "3a", 0, 0, 0.1961], ["Si", "3a", 0, 0, 0.2353], ["Si", "3a", 0, 0, 0.2745], ["Si", "3a", 0, 0, 0.3138], ["Si", "3a", 0, 0, 0.3922], ["Si", "3a", 0, 0, 0.4706], ["Si", "3a", 0, 0, 0.549], ["Si", "3a", 0, 0, 0.6275], ["Si", "3a", 0, 0, 0.6863], ["Si", "3a", 0, 0, 0.7647], ["Si", "3a", 0, 0, 0.8432], ["Si", "3a", 0, 0, 0.9216], ["C", "3a", 0, 0, 0.0147], ["C", "3a", 0, 0, 0.0539], ["C", "3a", 0, 0, 0.0931], ["C", "3a", 0, 0, 0.1324], ["C", "3a", 0, 0, 0.1716], ["C", "3a", 0, 0, 0.2108], ["C", "3a", 0, 0, 0.25], ["C", "3a", 0, 0, 0.2892], ["C", "3a", 0, 0, 0.3285], ["C", "3a", 0, 0, 0.4069], ["C", "3a", 0, 0, 0.4854], ["C", "3a", 0, 0, 0.5638], ["C", "3a", 0, 0, 0.6422], ["C", "3a", 0, 0, 0.701], ["C", "3a", 0, 0, 0.7795], ["C", "3a", 0, 0, 0.8579], ["C", "3a", 0, 0, 0.9363]], "relaxed_in": "r²SCAN", "starting_structure": "a measured one from the Crystallography Open Database"}, "ground_state": {"method": "r²SCAN", "program": "our DFT code", "energy_above_hull_meV_per_atom": 0, "magnetic_order": "none"}, "notes_on_the_results": {"notes": ["The remaining notes are on the crystal's structure and ground state.", "Another structure of this formula is level with the crystal within the error of its estimate. The estimate rests on a stored DFT result in VASP's r²SCAN, shifted by a fit to the scale of our DFT code's r²SCAN. Only the shift depends on a structure that a learned potential relaxed."]}, "run_times": {"this_property": ["Our DFT code, r²SCAN relaxation in a fixed cell for the elastic constants, 4 runs (34 atoms, 100 k-points): from 29 s (3 steps) to 37 s (4 steps) on 16 vCPUs (AMD EPYC), summing to 2.1 min."]}}